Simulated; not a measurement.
{"formula": "CaLa4Co2", "space_group": "P-1", "property": "relaxed structure and formation energy", "method": {"name": "r²SCAN", "program": "dft", "known_error": "On magnetic metals in our tests, it missed measured formation enthalpies by 0.08 eV per atom and volumes by 2% on average. Its competing phases and elements may have used any of our builds. Put on one zero, their energies agreed within 0.13 meV per atom in nine of ten, but about one magnetic run in fifty ended in another state."}, "notes": ["A learned potential took the relaxation's first steps, and DFT finished it. No distortion of lower symmetry was looked for, except any that an order of spins or orbitals brings, so the crystal may be unstable against one.", "The hull is built from a list of measured and predicted phases of these elements, in the same method. Most of those were relaxed by a learned potential and then loosely by DFT, which in a few left the potential's cell as it was.", "In our tests the cohesive energies of 22 transition metals missed by 0.4 eV per atom on average, and a compound carries its elements' errors in proportion.", "The states at the Fermi level are averaged over about 0.1 eV.", "A label such as La1 counts that element's sites, in the structure's order.", "Our list of phases has no other structure of this formula, so none was compared.", "r²SCAN puts the magnetic metals Cr, Fe and Co too low in energy beside many of their compounds, so one that has been made can seem unstable, most of all where that element is among its competing phases. In our tests, the formation energies of CoSb, Co₂P, Zr₂Co, HfCo₂, FeGe, FeSi and Cr₃Si lay about 0.1 to 0.2 eV per atom above measured ones, but those of Pt's alloys with Cr or Fe (CrPt₃, FePt, FePt₃ and Fe₃Pt) lay about as far below.", "r²SCAN can give a metal moments that are too large, or that the real one lacks, and can choose the wrong order."], "structure": {"cell": {"a": 3.957, "b": 6.163, "c": 9.727, "alpha": 99.73, "beta": 98.96, "gamma": 92.15}, "sites": [["Ca", "1a", 0, 0, 0], ["La", "2i", 0.262, 0.8826, 0.6289], ["La", "2i", 0.2718, 0.5585, 0.2713], ["Co", "2i", 0.2426, 0.3525, 0.5385]], "relaxed_in": "r²SCAN", "before_relaxation": {"source": "a calculated one from the Alexandria database", "space_group": "C2/m", "cell": {"a": 18.803, "b": 3.89, "c": 6.222, "beta": 101.07}, "sites": [["Ca", "2a", 0, 0, 0], ["La", "4i", 0.1304, 0, 0.5671], ["La", "4i", 0.3165, 0, 0.8801], ["Co", "4i", 0.2683, 0, 0.3497]]}}, "values": {"formation_energy_eV_per_atom": 0.057, "energy_above_hull_meV_per_atom": 108, "cohesive_energy_eV_per_atom": 3.84, "band_gap_eV": 0.0, "states_at_fermi_level_per_eV_per_atom": 0.79, "unenhanced_sommerfeld_coefficient_mJ_per_K2_per_mol_of_atoms": 1.86, "density_g_per_cm3": 5.14, "volume_Å3_per_atom": 32.92, "magnetic_order": "antiferromagnetic", "kind_of_order_is_decided_in_this_method": true, "net_moment_μB_per_formula_unit": 0.0, "dimensions_of_bonding": 3, "is_polar": false, "nearest_neighbours_Å": {"La–Co": 2.43, "Ca–La": 3.87}, "neighbours": {"Ca": "8 La at 3.87 to 4.21 Å and 2 Ca at 3.96 Å", "La1": "4 Co (1 at 2.59 and 3 at 3.00 to 3.23 Å), 9 La at 3.53 to 4.16 Å and 2 Ca at 3.87 and 4.21 Å", "La2": "3 Co (1 at 2.43, 1 at 2.96 and 1 at 3.09 Å), 7 La at 3.53 to 4.16 Å and 2 Ca at 3.97 and 4.16 Å", "Co": "7 La (2 at 2.43 to 2.59 and 5 at 2.96 to 3.23 Å) and 2 Co at 2.80 and 2.94 Å"}, "lowest_mixture_of_other_formulas": [{"formula": "La4Co", "space_group": "I4_1/amd", "share_of_atoms": 0.476, "formation_energy_eV_per_atom": -0.05, "structure_is_from": "Alexandria"}, {"formula": "LaCo", "space_group": "P6_3/mmc", "share_of_atoms": 0.381, "formation_energy_eV_per_atom": -0.07, "structure_is_from": "our own calculations"}, {"formula": "Ca", "share_of_atoms": 0.143}], "energy_above_that_mixture_meV_per_atom": 108}, "notes_on_the_results": {"notes": ["The crystal's relaxation began in space group C2/m with 7 atoms in the primitive cell, and didn't keep that symmetry.", "The formation energy is relative to fcc Ca, double hcp La and ferromagnetic fcc Co (lower in r²SCAN than its usual form)."]}, "run_times": {"relaxation_and_ground_state": ["The learned potential PET-OMat, first guess at the structure, which DFT may not use (7 atoms): 8 s on 4 vCPUs (Intel Xeon).", "r²SCAN single point, 7 runs (7 atoms): from 13 s (150 k-points, light settings) to 1.7 min (150 k-points, spin-polarised, light settings) on 4 vCPUs (AMD EPYC), summing to 5.6 min.", "r²SCAN single point, 18 runs (spin-polarised): from 14 s (7 atoms, 196 k-points, light settings) to 2.7 min (14 atoms, 240 k-points) on 16 vCPUs (AMD EPYC), summing to 16 min.", "r²SCAN relaxation, 5 runs (spin-polarised): from 70 s (7 atoms, 200 k-points, 8 steps) to 6.5 min (14 atoms, 90 k-points, 13 steps) on 16 vCPUs (AMD EPYC), summing to 19 min.", "r²SCAN single point with band energies (14 atoms, 240 k-points, bands at 292 k-points, spin-polarised): 4.5 min on 16 vCPUs (AMD EPYC).", "Together these used 11 vCPU-hours."]}}